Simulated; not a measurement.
{"formula": "Sc4ZrCu", "space_group": "P4/mmm", "property": "electric field gradients and quadrupole couplings", "method": {"name": "r²SCAN", "program": "dft", "known_error": "In our tests on 74 crystals, 83 quadrupole couplings of various elements lay typically 10% from the measured ones, and within 25% four times in five, though small ones can be far off."}, "caution": "Some of these results are doubtful; see the notes after them.", "values": {"sites": null}, "structure": {"cell": {"a": 3.205, "c": 12.928}, "sites": [["Sc", "2g", 0, 0, 0.3751], ["Sc", "2h", 0.5, 0.5, 0.1752], ["Zr", "1a", 0, 0, 0], ["Cu", "1d", 0.5, 0.5, 0.5]], "relaxed_in": "r²SCAN", "starting_structure": "a calculated one from the Alexandria database"}, "ground_state": {"method": "r²SCAN", "program": "dft", "energy_above_hull_meV_per_atom": 64, "magnetic_order": "none"}, "notes_on_the_results": {"notes": ["The gradients are for atoms at rest. Vzz is the tensor's principal value of largest size, in 10²¹ V/m², and η its asymmetry. C_Q is the size of eQVzz/h, for ⁶³Cu, which has spin 3/2 and Q = −220 mb (Stone, IAEA, INDC(NDS)-0833, 2021). A site's number counts its element's sites in the structure's order. None is given as a value, since a gradient at Cu didn't settle.", "The gradient at Cu didn't settle, since its Vzz of about +0.16 changes by 0.05 on a coarser mesh of k-points.", "Vzz at other sites: Sc1 −1.34, Sc2 −1.16, Zr +0.54.", "At another element's site that isn't called unsure, a coarser mesh of k-points may change the gradient by up to a quarter, or by 0.04 × 10²¹ V/m² where it is small."]}, "run_times": {"this_property": ["r²SCAN single point with electric field gradients (6 atoms, 3,240 k-points): 9 s on 16 vCPUs (AMD EPYC).", "r²SCAN single point with electric field gradients (6 atoms, 1,452 k-points): 28 s on 4 vCPUs (Intel Xeon).", "Together these used 4.3 vCPU-minutes."]}}